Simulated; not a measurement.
{"formula": "FeRh2Zn", "space_group": "P4/mmm", "property": "plasma frequency and Fermi velocity", "method": {"name": "r²SCAN", "program": "The DFT code and BoltzTraP2 26.3.1", "known_error": "In our tests on 28 metals, its plasma frequencies missed the measured ones by 13% in the median and were mostly too high, most of all in the magnets Fe and FeSn, at 1.7 and 2.6 times the measured."}, "notes": ["BoltzTraP2 interpolated the bands from 354 irreducible k-points. The sums over the Fermi surface are at 300 K, without spin–orbit coupling. The plasma frequency is Drude's, unscreened. All electrons are taken to have one mean free path λ, which isn't calculated. Correlations that make electrons heavier are left out.", "These are the figures of the magnetic order that is given, and can change much with that order.", "The remaining notes are on the crystal's structure and ground state.", "r²SCAN can give a metal moments that are too large, or that the real one lacks, and can choose the wrong order."], "values": {"plasma_frequency_eV": 5.14, "rms_fermi_velocity_1e5_m_per_s": 8.02, "resistivity_times_mean_free_path_1e-16_ohm_m2": 16.1, "lowest_plasma_frequency_eV": 4.21, "highest_plasma_frequency_eV": 5.54, "resistivity_times_mean_free_path_along_best_axis_1e-16_ohm_m2": 13.6, "resistivity_times_mean_free_path_along_worst_axis_1e-16_ohm_m2": 26.1, "spin_polarisation_of_current_percent": 41}, "structure": {"cell": {"a": 2.993, "c": 5.946}, "sites": [["Fe", "1a", 0, 0, 0], ["Rh", "2h", 0.5, 0.5, 0.2459], ["Zn", "1b", 0, 0, 0.5]], "relaxed_in": "r²SCAN", "starting_structure": "a calculated one from the Open Quantum Materials Database"}, "ground_state": {"method": "r²SCAN", "program": "dft", "energy_above_hull_meV_per_atom": 0, "magnetic_order": "ferromagnetic"}, "notes_on_the_results": {"notes": ["The plasma frequency is 5.54 eV in the ab plane and 4.21 along c, with a root mean square of 5.14.", "The resistivity times λ is 13.6 × 10⁻¹⁶ Ω m² in the ab plane and 26.1 along c, with a harmonic mean of 16.1.", "The mean plasma frequency is 4.32 eV for the majority spin and 2.78 eV for the minority spin, which add in squares. In these sums the two spins have 0.12 and 0.09 states per eV and atom, with root-mean-square velocities of 9.05 and 6.51 × 10⁵ m/s. With one relaxation time, the current's spin polarisation is 41%, in favour of the majority spin."]}, "run_times": {"this_property": ["r²SCAN single point with band energies (4 atoms, 3,872 k-points, bands at 135 k-points, spin-polarised): 32 s on 4 vCPUs (AMD EPYC).", "r²SCAN single point with band energies, 2 runs (4 atoms, 3,872 k-points, spin-polarised): 14 s (bands at 320 k-points) and 15 s (bands at 354 k-points) on 16 vCPUs (AMD EPYC).", "BoltzTraP2, band interpolation and Boltzmann transport, 2 runs (4 atoms, 12 bands): 27 s (354 irreducible k-points) and 30 s (135 irreducible k-points) on 4 vCPUs (Intel Xeon).", "Together these used 14 vCPU-minutes."]}}